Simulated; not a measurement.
{"formula": "CoRh6Ga", "space_group": "C2/m", "property": "relaxed structure and formation energy", "method": {"name": "r²SCAN", "program": "dft", "known_error": "On magnetic metals in our tests, it missed measured formation enthalpies by 0.08 eV per atom and volumes by 2% on average. Its competing phases and elements may have used any of our builds. Put on one zero, their energies agreed within 0.13 meV per atom in nine of ten, but about one magnetic run in fifty ended in another state."}, "notes": ["A learned potential took the relaxation's first steps, and DFT finished it. No distortion of lower symmetry was looked for, except any that an order of spins or orbitals brings, so the crystal may be unstable against one.", "The hull is built from a list of measured and predicted phases of these elements, in the same method. Most of those were relaxed by a learned potential and then loosely by DFT, which in a few left the potential's cell as it was.", "In our tests the cohesive energies of 22 transition metals missed by 0.4 eV per atom on average, and a compound carries its elements' errors in proportion.", "The states at the Fermi level are averaged over about 0.1 eV.", "A label such as Rh1 counts that element's sites, in the structure's order.", "The formation energy is relative to ferromagnetic fcc Co (lower in r²SCAN than its usual form), fcc Rh and α-Ga.", "Our list of phases has no other structure of this formula, so none was compared.", "r²SCAN puts the magnetic metals Cr, Fe and Co too low in energy beside many of their compounds, so one that has been made can seem unstable, most of all where that element is among its competing phases. In our tests, the formation energies of CoSb, Co₂P, Zr₂Co, HfCo₂, FeGe, FeSi and Cr₃Si lay about 0.1 to 0.2 eV per atom above measured ones, but those of Pt's alloys with Cr or Fe (CrPt₃, FePt, FePt₃ and Fe₃Pt) lay about as far below.", "r²SCAN can give a metal moments that are too large, or that the real one lacks, and can choose the wrong order."], "values": {"formation_energy_eV_per_atom": -0.165, "energy_above_hull_meV_per_atom": 32, "cohesive_energy_eV_per_atom": 5.19, "band_gap_eV": 0.0, "states_at_fermi_level_per_eV_per_atom": 0.73, "unenhanced_sommerfeld_coefficient_mJ_per_K2_per_mol_of_atoms": 1.72, "density_g_per_cm3": 11.49, "volume_Å3_per_atom": 13.47, "magnetic_order": "antiferromagnetic", "kind_of_order_is_decided_in_this_method": true, "net_moment_μB_per_formula_unit": 0.0, "dimensions_of_bonding": 3, "is_polar": false, "nearest_neighbours_Å": {"Rh–Rh": 2.63, "Co–Rh": 2.65, "Rh–Ga": 2.67}, "neighbours": {"Co": "12 Rh (2 at 2.65, 6 at 2.66 and 4 at 2.67 Å) [cuboctahedron]", "Rh1": "8 Rh at 2.63 to 2.69 Å, 3 Co at 2.66 Å and 1 Ga at 2.67 Å [cuboctahedron]", "Rh2": "1 Co at 2.65 Å, 8 Rh at 2.66 to 2.70 Å and 3 Ga at 2.67 Å [cuboctahedron]", "Rh3": "8 Rh at 2.63 to 2.69 Å, 2 Co at 2.67 Å and 2 Ga at 2.71 Å [cuboctahedron]", "Ga": "12 Rh (8 at 2.67 and 4 at 2.71 Å) [cuboctahedron]"}, "shortest_distances_of_other_pairs_Å": {"Co–Ga": 3.8, "Co–Co": 3.8, "Ga–Ga": 3.8}, "lowest_mixture_of_other_formulas": [{"formula": "Rh", "share_of_atoms": 0.514}, {"formula": "CoRh6Ga5", "space_group": "Immm", "share_of_atoms": 0.3, "formation_energy_eV_per_atom": -0.639, "structure_is_from": "Alexandria"}, {"formula": "Co7Rh6", "space_group": "R-3m", "share_of_atoms": 0.186, "formation_energy_eV_per_atom": -0.029, "structure_is_from": "our own calculations"}], "energy_above_that_mixture_meV_per_atom": 32}, "structure": {"cell": {"a": 8.367, "b": 3.805, "c": 7.609, "beta": 117.11}, "sites": [["Co", "2a", 0, 0, 0], ["Rh", "4i", 0.2511, 0, 0.8766], ["Rh", "4i", 0.2492, 0, 0.3733], ["Rh", "4i", 0.5004, 0, 0.7536], ["Ga", "2c", 0, 0, 0.5]], "relaxed_in": "r²SCAN", "before_relaxation": {"source": "a calculated one from the Alexandria database", "space_group": "C2/m", "cell": {"a": 8.472, "b": 3.822, "c": 7.678, "beta": 116.96}, "sites": [["Co", "2a", 0, 0, 0], ["Rh", "4i", 0.25, 0, 0.8766], ["Rh", "4i", 0.2509, 0, 0.3736], ["Rh", "4i", 0.4992, 0, 0.7567], ["Ga", "2c", 0, 0, 0.5]]}}, "run_times": {"relaxation_and_ground_state": ["The learned potential PET-OMat, first guess at the structure, which DFT may not use (8 atoms): 12 s on 4 vCPUs (AMD EPYC).", "r²SCAN single point, 2 runs (8 atoms): 16 s (100 k-points, spin-polarised) and 17 s (450 k-points, light settings) on 4 vCPUs (AMD EPYC).", "r²SCAN single point, 17 runs (spin-polarised): from 10 s (8 atoms, 450 k-points, light settings) to 1.9 min (32 atoms, 168 k-points, light settings) on 16 vCPUs (AMD EPYC), summing to 9.2 min.", "r²SCAN relaxation, 4 runs (spin-polarised): from 17 s (8 atoms, 400 k-points, 5 steps) to 34 s (8 atoms, 960 k-points, 4 steps) on 16 vCPUs (AMD EPYC), summing to 1.7 min.", "r²SCAN single point with band energies (16 atoms, 480 k-points, bands at 333 k-points, spin-polarised): 82 s on 16 vCPUs (AMD EPYC).", "Together these used 3.3 vCPU-hours."]}}